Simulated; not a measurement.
{"formula": "SrMgPd2", "space_group": "R-3m", "property": "relaxed structure and formation energy", "method": {"name": "r²SCAN", "program": "dft", "known_error": "On alloys and other crystals with few anions or none in our tests, it missed measured formation enthalpies by 0.05 eV per atom and volumes by 1.5% on average. Its competing phases and elements may have used any of our builds. Put on one zero, their energies agreed within 0.13 meV per atom in nine of ten, but about one magnetic run in fifty ended in another state."}, "notes": ["A learned potential took the relaxation's first steps, and DFT finished it. No distortion of lower symmetry was looked for, except any that an order of spins or orbitals brings, so the crystal may be unstable against one.", "The hull is built from a list of measured and predicted phases of these elements, in the same method. Most of those were relaxed by a learned potential and then loosely by DFT, which in a few left the potential's cell as it was.", "In our tests the cohesive energies of 22 transition metals missed by 0.4 eV per atom on average, and a compound carries its elements' errors in proportion.", "The states at the Fermi level are averaged over about 0.1 eV.", "The formation energy is relative to fcc Sr (ferromagnetic in r²SCAN, unlike the real metal; the moments lower that metal by about 8 meV per Sr atom), hcp Mg and fcc Pd (ferromagnetic in r²SCAN, unlike the real metal; the moments lower that metal by about 10 meV per Pd atom).", "Our list of phases has no other structure of this formula, so none was compared."], "values": {"formation_energy_eV_per_atom": -0.595, "energy_above_hull_meV_per_atom": 67, "cohesive_energy_eV_per_atom": 3.52, "band_gap_eV": 0.0, "states_at_fermi_level_per_eV_per_atom": 0.42, "unenhanced_sommerfeld_coefficient_mJ_per_K2_per_mol_of_atoms": 1.0, "density_g_per_cm3": 5.82, "volume_Å3_per_atom": 23.18, "magnetic_order": "none", "dimensions_of_bonding": 3, "is_polar": false, "nearest_neighbours_Å": {"Mg–Pd": 2.67, "Sr–Pd": 3.11}, "neighbours": {"Sr": "8 Pd (2 at 3.11 and 6 at 3.35 Å) and 6 Mg at 3.69 Å", "Mg": "6 Pd at 2.67 Å and 6 Sr at 3.69 Å [distorted icosahedron]", "Pd": "3 Mg at 2.67 Å, 3 Pd at 2.82 Å and 4 Sr (1 at 3.11 and 3 at 3.35 Å)"}, "lowest_mixture_of_other_formulas": [{"formula": "MgPd", "space_group": "Pm-3m", "share_of_atoms": 0.5, "formation_energy_eV_per_atom": -0.717, "structure_is_from": "the Materials Project"}, {"formula": "SrPd", "space_group": "Cmcm", "share_of_atoms": 0.5, "formation_energy_eV_per_atom": -0.606, "structure_is_from": "the Materials Project"}], "energy_above_that_mixture_meV_per_atom": 67}, "structure": {"cell": {"a": 4.542, "c": 15.569}, "sites": [["Sr", "3a", 0, 0, 0], ["Mg", "3b", 0, 0, 0.5], ["Pd", "6c", 0, 0, 0.1999]], "relaxed_in": "r²SCAN", "before_relaxation": {"source": "a calculated one from the Alexandria database", "space_group": "R-3m", "cell": {"a": 4.582, "c": 15.542}, "sites": [["Sr", "3a", 0, 0, 0], ["Mg", "3b", 0, 0, 0.5], ["Pd", "6c", 0, 0, 0.2013]]}}, "notes_on_the_results": {"notes": ["No lower state came from starting with parallel spins."]}, "run_times": {"relaxation_and_ground_state": ["The learned potential PET-MAD, first guess at the structure, which DFT may not use (4 atoms): 10 s on 4 vCPUs (AMD EPYC).", "r²SCAN single point, 4 runs (4 atoms): from 10 s (108 k-points, spin-polarised) to 16 s (432 k-points, spin-polarised, light settings) on 4 vCPUs (Intel Xeon), summing to 49 s.", "r²SCAN relaxation (4 atoms, 448 k-points, 5 steps): 19 s on 4 vCPUs (Intel Xeon).", "r²SCAN relaxation (4 atoms, 2,560 k-points, 6 steps): 11 s on 16 vCPUs (AMD EPYC).", "r²SCAN single point with band energies (4 atoms, 675 k-points, bands at 264 k-points): 26 s on 4 vCPUs (Intel Xeon).", "Together these used 9.9 vCPU-minutes."]}}